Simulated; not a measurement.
{"formula": "PbAcInCl6", "space_group": "P4_2nm", "property": "relaxed structure and formation energy", "method": {"name": "r²SCAN+rVV10", "program": "dft", "known_error": "On compounds with a large volume per atom in our tests, it missed measured formation enthalpies by 0.06 eV per atom and volumes by 1.7% on average."}, "notes": ["A learned potential took the relaxation's first steps, and DFT finished it. No distortion of lower symmetry was looked for, except any that an order of spins or orbitals brings, so the crystal may be unstable against one.", "The values with spin–orbit coupling rest on a further run, with no atom moved. All the others leave it out. In our tests on four compounds of Pb, formation energies lay 0.12 eV per atom below measured enthalpies on average without the coupling, and 0.03 below with it.", "The hull is built from a list of measured and predicted phases of these elements, in the same method. Most of those were relaxed by a learned potential and then loosely by DFT, which in a few left the potential's cell as it was.", "Without spin–orbit coupling, which lowers free atoms of Tl, Pb, Bi and Po, the cohesive energy is too high.", "A label such as Cl1 counts that element's sites, in the structure's order.", "The formation energy is relative to fcc Pb, fcc In, fcc Ac and Cl₂ molecules.", "Our list of phases has no other structure of this formula, so none was compared.", "Actinium has no stable isotope, so this crystal is radioactive.", "Without spin–orbit coupling, the gap in r²SCAN+rVV10 of a halide of Tl or Pb is typically about 10% too narrow.", "With spin–orbit coupling a gap in r²SCAN+rVV10 is usually too narrow, so it needn't be nearer the real one than the gap without."], "values": {"formation_energy_eV_per_atom": -1.888, "energy_above_hull_meV_per_atom": 141, "cohesive_energy_eV_per_atom": 3.83, "band_gap_eV": 3.54, "gap_is_direct": true, "least_direct_gap_eV": 3.54, "density_g_per_cm3": 3.94, "volume_Å3_per_atom": 35.71, "magnetic_order": "none", "formation_energy_with_spin_orbit_eV_per_atom": -1.848, "band_gap_with_spin_orbit_eV": 2.75, "least_direct_gap_with_spin_orbit_eV": 2.78, "dimensions_of_bonding": 3, "is_polar": true, "nearest_neighbours_Å": {"Ac–Cl": 2.88, "Pb–Cl": 2.88, "In–Cl": 3.06}, "neighbours": {"Pb": "6 Cl (2 at 2.88, 2 at 2.89 and 2 at 2.90 Å) [PbCl₆ octahedron, angles 77 to 98°]", "In": "6 Cl (2 at 3.06 and 4 at 3.14 Å) [InCl₆ octahedron, angles 78 to 102°]", "Ac": "6 Cl (2 at 2.88, 2 at 2.89 and 2 at 2.90 Å) [AcCl₆ octahedron, angles 77 to 98°]", "Cl1": "1 Pb at 2.89 Å, 1 Ac at 2.90 Å and 1 In at 3.06 Å", "Cl2": "1 Pb at 2.88 Å, 1 Ac at 2.89 Å and 1 In at 3.14 Å", "Cl3": "1 Ac at 2.88 Å, 1 Pb at 2.90 Å and 1 In at 3.14 Å"}, "lowest_mixture_of_other_formulas": [{"formula": "AcCl3", "space_group": "P6_3/m", "share_of_atoms": 0.444, "formation_energy_eV_per_atom": -2.962, "structure_is_from": "the Materials Project"}, {"formula": "PbCl2", "space_group": "Pnma", "share_of_atoms": 0.333, "formation_energy_eV_per_atom": -1.464, "structure_is_from": "the Materials Project"}, {"formula": "In7Cl9", "space_group": "Pa-3", "share_of_atoms": 0.198, "formation_energy_eV_per_atom": -1.137, "structure_is_from": "the Materials Project"}, {"formula": "In", "share_of_atoms": 0.025}], "energy_above_that_mixture_meV_per_atom": 141}, "structure": {"cell": {"a": 6.868, "c": 13.624}, "sites": [["Pb", "2a", 0, 0, 0], ["In", "2a", 0, 0, 0.3339], ["Ac", "2a", 0, 0, 0.6673], ["Cl", "4c", 0.1852, 0.1852, 0.834], ["Cl", "4c", 0.2038, 0.2038, 0.513], ["Cl", "4c", 0.204, 0.204, 0.1553]], "relaxed_in": "r²SCAN+rVV10", "before_relaxation": {"source": "a calculated one from the Alexandria database", "space_group": "P4_2nm", "cell": {"a": 6.999, "c": 13.704}, "sites": [["Pb", "2a", 0, 0, 0], ["In", "2a", 0, 0, 0.333], ["Ac", "2a", 0, 0, 0.6659], ["Cl", "4c", 0.1818, 0.1818, 0.8326], ["Cl", "4c", 0.2041, 0.2041, 0.5144], ["Cl", "4c", 0.2078, 0.2078, 0.1538]]}}, "notes_on_the_results": {"notes": ["Through its 6 Cl, Pb shares edges with 1 In and 1 Ac, and corners with 4 In and 4 Ac. Through its 6 Cl, In shares edges with 1 Pb and 1 Ac, and corners with 4 Pb and 4 Ac. Through its 6 Cl, Ac shares edges with 1 Pb and 1 In, and corners with 4 Pb and 4 In.", "No moments survive from a start with parallel spins.", "The band gap is direct, at Γ."]}, "run_times": {"relaxation_and_ground_state": ["The learned potential PET-MAD, first guess at the structure, which DFT may not use (18 atoms): 8 s on 4 vCPUs (AMD EPYC).", "r²SCAN+rVV10 single point, 2 runs (18 atoms): 39 s (8 k-points) and 3.1 min (16 k-points, spin-polarised) on 4 vCPUs (Intel Xeon).", "r²SCAN+rVV10 relaxation, 2 runs (18 atoms): 55 s (64 k-points, 2 steps) and 2.4 min (16 k-points, 9 steps) on 16 vCPUs (Intel Xeon).", "r²SCAN+rVV10 single point with band energies (18 atoms, 16 k-points, bands at 30 k-points): 28 s on 16 vCPUs (Intel Xeon).", "r²SCAN+rVV10 single point with band energies (18 atoms, 16 k-points, bands at 10 k-points): 77 s on 4 vCPUs (Intel Xeon).", "r²SCAN+rVV10+SOC single point with band energies, 2 runs (18 atoms, 8 k-points): 3.3 min (bands at 11 k-points) and 30 min (with a search for the band edges over many further k-points) on 16 vCPUs (Intel Xeon).", "Together these used 10 vCPU-hours."]}}